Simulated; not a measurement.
{"formula": "Bi4Ge3O12", "space_group": "I-43d", "property": "doping limits", "method": {"name": "r²SCAN supercells of the charged native defects, at one k-point, corrected for their size, and set against HSE06's band edges", "program": "VASP 6.6.1, with our DFT code for the band edges and the permittivity, and pydefect 0.10.1 for the correction", "known_error": "Where two crystals' limits differed by 0.75 eV or more, the one with the lower value had reached the higher measured carrier density in 26 of 26 p-type pairs, mostly against three oxides, and 36 of 47 n-type ones, and in wide gaps the limits can be too hopeful by 0.7 eV or more."}, "notes": ["A limit is the Fermi level at which the first of these native defects costs nothing, and says nothing of whether a dopant dissolves or is shallow.", "The remaining notes are on the crystal's structure and ground state.", "With spin–orbit coupling a gap in r²SCAN is usually too narrow, so it needn't be nearer the real one than the gap without."], "caution": "Some of these results are doubtful; see the notes after them.", "structure": {"cell": {"a": 10.543}, "sites": [["Bi", "16c", 0.0865, 0.0865, 0.0865], ["Ge", "12a", 0.375, 0, 0.25], ["O", "48e", 0.0383, 0.1238, 0.6804]], "relaxed_in": "r²SCAN", "starting_structure": "a measured one from the Crystallography Open Database"}, "values": {"host_band_gap_eV": 4.96, "p_type_limit_above_valence_band_eV": 1.13, "n_type_limit_below_conduction_band_eV": 1.19, "growth_for_these_limits": "the best for each doping"}, "ground_state": {"method": "r²SCAN", "program": "our DFT code", "energy_above_hull_meV_per_atom": 0, "magnetic_order": "none"}, "notes_on_the_results": {"notes": ["The limits are from vacancies of Bi, Ge and O; the vacancy of a whole GeO₄ ion; interstitial Bi, Ge and O; the antisites O on Bi, O on Ge, Bi on O, Bi on Ge, Ge on O and Ge on Bi. Net charges are in brackets, with any spin. With its electrons paired, each is taken at its usual charges, or, if it has none, at growing charges of both signs, up to one that is too great for it, and beyond 4 only as far as its ions' full charges lead. Unpaired electrons are tried where one of those states has a level for them. A listed state needn't be the defect's stable one anywhere in the gap, and at a high charge may include carriers that the host traps beside it. No molecular ion was calculated as an interstitial. The supercell has 76 atoms, and its images lie 10.5 Å apart. There, at one k-point, VASP relaxed 95 defect structures with PBEsol, and then, with r²SCAN, each defect's best at each charge that it held. A relaxation stops, often at its first step in the second functional, once it is predicted to gain under 4 meV more in the first or 8 meV in the second, and that gain is counted. One that runs out of steps may have up to 50 meV left. The size correction (after Kumagai and Oba) uses a static permittivity of 15.5.", "Aligned by the mean electrostatic potential, HSE06's valence-band top lies 0.51 eV below r²SCAN's, and its conduction-band bottom 0.27 eV above r²SCAN's, whose gap is 4.17 eV with the supercell's settings. These values leave out spin–orbit coupling, which narrows the ground state's gap by 0.47 eV. The chemical potentials are bounded by the crystal's competing phases, calculated in our DFT code with r²SCAN at 0 K, and by O₂ at 1000 K and 1 bar, with free energies from CODATA and the NIST-JANAF tables. Any lower form of its own formula is ignored.", "p-type limit: 1.13 eV, counted from the valence-band top into the gap. With the Fermi level there, the GeO₄ vacancy (4+) costs nothing. This is in the growth that favours p-type doping most, with chemical potentials, counted from the elements at 0 K, of −1.87 eV for Bi, −3.25 eV for Ge and −1.10 eV for O, in equilibrium with O₂ gas at 1000 K and 1 bar and solid GeO₂ from the Materials Project.", "In that growth, with the Fermi level at the valence-band top, the formation energies, in the order in which the donors would pin it, are −4.54 eV for the GeO₄ vacancy (4+), −2.55 eV for interstitial Bi (3+), −3.37 eV for interstitial Ge (4+), −1.51 eV for the O vacancy (2+), −1.55 eV for the GeO₄ vacancy (3+, spin 1/2), −2.51 eV for Bi on O (5+), −1.46 eV for Bi on O (4+, spin 1/2), −0.72 eV for interstitial Ge (3+, spin 1/2), −0.91 eV for Ge on O (4+), −0.49 eV for Bi on O (3+), 0.21 eV for interstitial Bi (2+, spin 1/2), 0.50 eV for interstitial Ge (2+), 1.44 eV for Ge on O (3+, spin 1/2), 0.58 eV for Ge on Bi (+), 2.26 eV for Bi on O (2+, spin 1/2), 1.17 eV for Bi on Ge (+), 2.48 eV for Ge on O (2+), 5.71 eV for O on Ge (4+), 1.56 eV for the O vacancy (+, spin 1/2), 6.15 eV for O on Ge (3+, spin 1/2), 6.17 eV for O on Ge (2+), 6.47 eV for O on Bi (2+, spin 1/2), 3.47 eV for interstitial Ge (+, spin 1/2), 5.08 eV for Bi on O (+), 5.55 eV for Ge on O (+, spin 1/2) and 6.65 eV for O on Bi (+). Around the GeO₄ vacancy (4+), its 8 nearest Bi (at first 3.61 to 3.69 Å away) move by 0.1 to 0.3 Å outwards, counted from where the ion's middle was.", "n-type limit: 1.19 eV, counted from the conduction-band bottom into the gap. With the Fermi level there, interstitial O (2−) costs nothing. This is in the growth that favours n-type doping most, with chemical potentials, counted from the elements at 0 K, of 0.00 eV for Bi, −0.76 eV for Ge and −2.35 eV for O, in equilibrium with elemental Bi and solid GeO₂ from the Materials Project.", "In that growth, with the Fermi level at the conduction-band bottom, the formation energies, in the order in which the acceptors would pin it, are −2.38 eV for interstitial O (2−), −4.69 eV for the Ge vacancy (4−), −3.19 eV for the Bi vacancy (3−), −6.29 eV for O on Ge (6−), −4.79 eV for O on Bi (5−), −0.76 eV for Ge on Bi (−), −3.74 eV for O on Ge (5−, spin 1/2), −0.92 eV for Bi on Ge (2−, spin 1/2), −1.70 eV for O on Ge (4−), −1.67 eV for O on Bi (4−, spin 1/2), −1.16 eV for Ge on O (4−), −0.32 eV for Bi on O (4−, spin 1/2), −0.10 eV for Bi on O (3−), 0.45 eV for Ge on O (3−, spin 1/2), 0.19 eV for Bi on Ge (−), 0.62 eV for O on Bi (3−), 0.82 eV for O on Ge (3−, spin 1/2), 0.86 eV for Ge on O (2−), 1.10 eV for the Bi vacancy (2−, spin 1/2), 0.83 eV for interstitial O (−, spin 1/2), 1.72 eV for Bi on O (2−, spin 1/2), 3.51 eV for O on Bi (2−, spin 1/2), 3.68 eV for O on Ge (2−), 2.43 eV for Bi on O (−), 2.72 eV for Ge on O (−, spin 1/2), 6.73 eV for O on Bi (−) and 6.90 eV for O on Ge (−, spin 1/2). For a lower form of O on Bi (3−) there is only a rough estimate from PBEsol, by which it would pin the Fermi level later. Interstitial O (2−) has 1 Ge at 1.88 Å and 2 Bi at 2.31 to 2.43 Å, and one O atom has moved 0.8 Å away from it.", "HSE06 often falls short in a gap this wide. DD-RSH-CAM, a hybrid whose exact exchange follows the crystal's screening in r²SCAN, puts the band edges 6.1 eV apart, by our DFT code and without spin–orbit coupling. In oxides that is often 0.5 eV or more too wide. With its edges in place of HSE06's, the same defects would give a p-type limit of 1.86 eV and an n-type limit of 1.59 eV. In our tests on four oxides and nitrides, published n-type limits lay within about 0.2 eV of DD-RSH-CAM's, and three p-type ones between the two hybrids'.", "Interstitial Bi (5+), interstitial Bi (4+), O on Bi (3+), O on Ge (+), Ge on O (6+) and Ge on O (5+) are left out, since each doesn't hold that charge here, and takes electrons from the valence band or from distant atoms. A hole or an electron in a wide orbital that is made of a band's own states is taken to move with that band's edge from r²SCAN to HSE06. The formation energies above include that change, which is 0.51 eV for O on Bi (2+, spin 1/2), 0.51 eV for O on Ge (3+, spin 1/2) and 0.51 eV for the Bi vacancy (2−, spin 1/2).", "The remaining notes are on the crystal's structure and ground state.", "The ground state's band edges weren't searched for again with spin–orbit coupling, so its gap with that may be too wide.", "Without spin–orbit coupling, a wide gap in r²SCAN of an oxide of Bi is typically within about 10% of the measured edge of absorption."]}, "run_times": {"this_property": ["Our DFT code, HSE06 single point with band energies (38 atoms, 2×2×2 k-mesh, bands at 2 k-points): 2.6 min on 16 vCPUs (Intel Xeon).", "Our DFT code, r²SCAN single point with band energies (38 atoms, 32 k-points, bands at 4 k-points): 48 s on 4 vCPUs (Intel Xeon).", "Our DFT code, r²SCAN DFPT Γ-point phonons, permittivity and Born charges with their ground state (38 atoms, 3×3×3 k-mesh): 12 min on 16 vCPUs (Intel Xeon).", "pydefect, finite-size charge corrections, 149 runs: 2 to 3 s each on 4 vCPUs, summing to 5.5 min.", "Our DFT code, r²SCAN DFPT permittivity and Born charges with their ground state (38 atoms, 3×3×3 k-mesh): 87 s on 16 vCPUs (AMD EPYC).", "Our DFT code, RPA@r²SCAN dielectric matrix at one q-point with its ground state (38 atoms, 1 k-point, 2,444 empty bands, 100 eV screening cutoff): 54 s on 16 vCPUs (AMD EPYC).", "Our DFT code, DD-RSH-CAM single point (38 atoms, 2×2×2 k-mesh): 47 s on 16 vCPUs (AMD EPYC).", "Our DFT code, DD-RSH-CAM's screened stand-in single point with band energies (38 atoms, 2×2×2 k-mesh, bands at 2 k-points): 94 s on 16 vCPUs (AMD EPYC).", "Its runs, timed or not, include those on the perfect crystal, and any on an element, but not those behind its hull of competing phases."]}}